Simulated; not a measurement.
{"formula": "Tl3La2AcSe6", "space_group": "C2/m", "property": "relaxed structure and formation energy", "method": {"name": "r²SCAN+rVV10", "program": "our DFT code", "known_error": "On compounds with a large volume per atom in our tests, it missed measured formation enthalpies by 0.06 eV per atom and volumes by 1.7% on average."}, "notes": ["A learned potential took the relaxation's first steps, and DFT finished it. No distortion of lower symmetry was looked for, except any that an order of spins or orbitals brings, so the crystal may be unstable against one.", "The values with spin–orbit coupling rest on a further run, with no atom moved. All the others leave it out. In our tests on six compounds, our DFT code and VASP differed by 0.01 eV per atom on average in the coupling's effect on the formation energy.", "The hull is built from a list of measured and predicted phases of these elements, in the same method. Most of those were relaxed by a learned potential and then loosely by DFT, which in a few left the potential's cell as it was.", "Without spin–orbit coupling, which lowers free atoms of Tl, Pb, Bi and Po, the cohesive energy is too high.", "A label such as Tl1 counts that element's sites, in the structure's order.", "Our list of phases has no other structure of this formula, so none was compared.", "Actinium has no stable isotope, so this crystal is radioactive.", "The gap in r²SCAN+rVV10 is typically 20 to 30% too narrow, by our tests."], "structure": {"cell": {"a": 7.69, "b": 13.313, "c": 8.014, "beta": 108.64}, "sites": [["Tl", "2a", 0, 0, 0], ["Tl", "4g", 0, 0.3343, 0], ["La", "4h", 0, 0.1667, 0.5], ["Ac", "2d", 0, 0.5, 0.5], ["Se", "4i", 0.2306, 0, 0.7157], ["Se", "8j", 0.2432, 0.3294, 0.7178]], "relaxed_in": "r²SCAN+rVV10", "before_relaxation": {"source": "a calculated one from the Alexandria database", "space_group": "C2/m", "cell": {"a": 7.755, "b": 13.427, "c": 8.119, "beta": 108.57}, "sites": [["Tl", "2a", 0, 0, 0], ["Tl", "4g", 0, 0.3337, 0], ["La", "4h", 0, 0.1667, 0.5], ["Ac", "2d", 0, 0.5, 0.5], ["Se", "4i", 0.2297, 0, 0.7123], ["Se", "8j", 0.2418, 0.3295, 0.7139]]}}, "values": {"formation_energy_eV_per_atom": -1.641, "energy_above_hull_meV_per_atom": 12, "cohesive_energy_eV_per_atom": 4.61, "band_gap_eV": 1.92, "gap_is_direct": false, "least_direct_gap_eV": 2.28, "density_g_per_cm3": 6.8, "volume_Å3_per_atom": 32.39, "magnetic_order": "none", "formation_energy_with_spin_orbit_eV_per_atom": -1.603, "band_gap_with_spin_orbit_eV": 1.9, "least_direct_gap_with_spin_orbit_eV": 2.15, "dimensions_of_bonding": 3, "is_polar": false, "nearest_neighbours_Å": {"La–Se": 3.02, "Ac–Se": 3.09, "Tl–Se": 3.3}, "neighbours": {"Tl1": "6 Se (2 at 3.30 and 4 at 3.36 Å) [TlSe₆ octahedron, angles 82 to 98°]", "Tl2": "6 Se (2 at 3.30, 2 at 3.36 and 2 at 3.37 Å) [TlSe₆ octahedron, angles 82 to 98°]", "La": "6 Se (4 at 3.02 and 2 at 3.03 Å) [LaSe₆ octahedron, angles 85 to 93°]", "Ac": "6 Se (2 at 3.09 and 4 at 3.10 Å) [AcSe₆ octahedron, angles 86 to 94°]", "Se1": "2 La at 3.02 Å, 1 Ac at 3.09 Å and 3 Tl (1 at 3.30 and 2 at 3.37 Å)", "Se2": "2 La at 3.02 and 3.03 Å, 1 Ac at 3.10 Å and 3 Tl (1 at 3.30 and 2 at 3.36 Å)"}, "lowest_mixture_of_other_formulas": [{"formula": "TlLaSe2", "space_group": "R-3m", "share_of_atoms": 0.667, "formation_energy_eV_per_atom": -1.645, "structure_is_by_analogy": true}, {"formula": "TlAc5Se8", "space_group": "I-4", "share_of_atoms": 0.233, "formation_energy_eV_per_atom": -2.203, "structure_is_by_analogy": true}, {"formula": "Tl2Se", "space_group": "P3", "share_of_atoms": 0.1, "formation_energy_eV_per_atom": -0.424, "structure_is_by_analogy": true}], "energy_above_that_mixture_meV_per_atom": 12}, "notes_on_the_results": {"notes": ["Through its 6 Se, each Tl shares edges with 6 Tl, 4 La and 2 Ac, and corners with 4 La and 2 Ac. Through its 6 Se, La shares edges with 6 Tl, 3 La and 3 Ac, and corners with 6 Tl. Through its 6 Se, Ac shares edges with 6 Tl and 6 La, and corners with 6 Tl.", "The formation energy is relative to hcp Tl, double hcp La, fcc Ac and trigonal Se.", "No moments survive from a start with parallel spins.", "The band gap is indirect, from the zone-boundary point k = (0, 0, 0.5) to the zone-boundary point k = (0.5, 0.5, −0.5). The least direct gap lies at the zone-boundary point k = (0, 0, 0.5). Here k is in the reciprocal axes of the conventional cell."]}, "run_times": {"relaxation_and_ground_state": ["The learned potential PET-MAD, first guess at the structure, which DFT may not use (12 atoms): 11 s on 4 vCPUs (AMD EPYC).", "Our DFT code, r²SCAN+rVV10 single point, 2 runs (12 atoms, 3×3×3 k-mesh): 45 s and 92 s (spin-polarised) on 4 vCPUs (Intel Xeon).", "Our DFT code, r²SCAN+rVV10 relaxation, 2 runs (12 atoms): 42 s (96 k-points, 2 steps) and 1.9 min (3×3×3 k-mesh, 9 steps) on 16 vCPUs (Intel Xeon).", "Our DFT code, r²SCAN+rVV10 single point with band energies, 2 runs (12 atoms, 3×3×3 k-mesh): 20 s (bands at 44 k-points) and 26 s (bands at 73 k-points) on 16 vCPUs (Intel Xeon).", "Our DFT code, r²SCAN+rVV10+SOC single point with band energies (12 atoms, 3×3×3 k-mesh, bands at 10 k-points): 72 s on 16 vCPUs (Intel Xeon).", "Together these used 83 vCPU-minutes."]}}